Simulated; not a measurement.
{"formula": "La3Si2", "space_group": "P4/mbm", "property": "the formation energy and the cohesive energy", "method": {"name": "the RPA on formation and cohesion, starting from the crystal as relaxed in r²SCAN", "program": "VASP 6.6.1", "as_run": ["VASP calculated the energy by the RPA, with exact exchange, on r²SCAN's orbitals, for the structure that r²SCAN relaxed, and moved no atom."], "by_quantity": ["formation energy: RPA"], "in_general": "Exact exchange plus correlation in the random-phase approximation (RPA), on r²SCAN's orbitals, for the relaxed crystal, its elements and most free atoms, without vibrations. It takes metals and magnets. In our tests it missed 41 measured formation enthalpies by 0.05 eV per atom on average, and r²SCAN by 0.07. Twelve light insulators' cohesive energies were 0.1 to 0.4 eV per atom below the measurements in Goldzak et al. (2022). VASP gives the exchange and correlation energies. In a second check, our DFT code repeats them for the crystal and most elements, but no free atom. Our own scripts combine and extrapolate runs with several cutoffs, k-meshes, boxes and frozen cores.", "caveats": ["The error is judged from the changes with the k-mesh and from tests against a second program. It leaves out the RPA's own error.", "The RPA's orbitals, r²SCAN's and not PBEsol's, were chosen here partly because they matched measured energies and volumes slightly better, in tests that may have included this crystal."]}, "notes": ["VASP calculated the energy by the RPA, with exact exchange, on r²SCAN's orbitals, for the structure that r²SCAN relaxed, and moved no atom.", "The exact exchange has a correction for the frozen outer core of Si, from separate runs with and without those shells in the valence.", "The error is judged from the changes with the k-mesh and from tests against a second program. It leaves out the RPA's own error. Between two forms of one formula the elements cancel, which usually leaves an error of 0.01 to 0.025 eV per atom. The calculations went as far as 45 k-points for La₃Si₂, with reduced cutoffs on the finest mesh."], "values": {"formation_energy_by_the_RPA_in_eV_per_atom": -0.64, "cohesive_energy_by_the_RPA_in_eV_per_atom": null}, "structure": {"cell": {"a": 7.954, "c": 4.471}, "sites": [["La", "2a", 0, 0, 0], ["La", "4h", 0.1763, 0.6763, 0.5], ["Si", "4g", 0.3915, 0.8915, 0]], "relaxed_in": "r²SCAN", "starting_structure": "a calculated one from the Materials Project"}, "notes_on_the_results": {"notes": ["Formation energy by the RPA: −0.64 ± 0.03 eV per atom, from double hcp La (space group P6_3/mmc) and Si (space group Fd-3m), whose energies were found beforehand. Solid La and Si are as r²SCAN+rVV10 relaxed them.", "r²SCAN itself gives a formation energy of −0.704 eV per atom.", "There is no cohesive energy by the RPA, since this set-up has no energy for a free atom of La. r²SCAN itself gives a cohesive energy of 4.93 eV per atom.", "La₃Si₂ was run without spin, as is any gapless alloy with at most 0.5 μB on an atom and a net 0.15 per atom, and the error has no allowance for its moments."], "on_the_method": {"uncertainty_of_the_calculation": {"formation energy": "0.03 eV per atom"}}}, "run_times": {"this_calculation": ["Choice of k-meshes: 1 s on 4 vCPUs (AMD EPYC).", "VASP, r²SCAN ground state (10 atoms, 1,296 k-points): 14 min on 16 vCPUs (AMD EPYC).", "VASP, RPA@r²SCAN total energy with its ground state (10 atoms, 6 k-points, 400 eV cutoff, all bands, 267 eV response cutoff): 1.8 h on 32 vCPUs (Intel Xeon).", "VASP, EXX@r²SCAN energy with its ground state, 2 runs (10 atoms, 6 k-points): 96 s to 2.1 min each on 16 vCPUs (AMD EPYC).", "VASP, RPA@r²SCAN total energy at reduced cutoffs with its ground state (10 atoms, 6 k-points, 320 eV cutoff, bands to 150 eV, 103 eV response cutoff): 4.9 min on 16 vCPUs (Intel Xeon).", "VASP, RPA@r²SCAN total energy at reduced cutoffs with its ground state, 2 runs (10 atoms, 320 eV cutoff, bands to 150 eV, 103 eV response cutoff): 14 min (20 k-points) and 27 min (45 k-points) on 32 vCPUs (Intel Xeon).", "Together these used 87 vCPU-hours."]}}